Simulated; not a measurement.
{"property": "XPS core-level shifts at a defect", "host": "monoclinic HfO₂", "formula": "HfO2", "space_group": "P2_1/c", "defect": "an interstitial Ti", "symbol": "Ti_i(0)", "charge": 0, "series": ["Core-level shifts of Ti in monoclinic HfO₂", "Core-level shifts of the host's atoms around an interstitial guest in monoclinic HfO₂"], "method": "Every value is calculated by DFT, and not measured, in the plane-wave PAW program VASP 6.6.1. The cell has 144 sites, on a lattice from r²SCAN in our DFT code, with one mean-value k-point, a cutoff of 410 eV and the PAW files Hf_sv_GW, O and Ti_sv. The start is the lowest state of this charge in an earlier search of many sites, shapes and spins, in r²SCAN and HSE06. Its relaxation is in the meta-GGA r²SCAN, as a closed shell. That state's bonds, charges and core levels are used to choose at most three atoms, within 5.5 Å of the defect. On that structure, r²SCAN, the screened hybrid HSE06 and the GGA PBEsol give each one's binding energy as the difference of two total energies (ΔSCF), without and with a whole core hole. Its electron leaves the cell, the valence electrons relax, and the atoms and the other core electrons are held. The hole has no spin, and there is no spin–orbit coupling. Such an energy holds a constant of the PAW file, so only its shift is given, from a reference in the same supercell. Our own code aligns each cell with the perfect one by its far atoms' core levels, and takes out the potential of a charged defect's images, as Kumagai and Oba's point charges (Phys. Rev. B 89, 195205) in the crystal's calculated static permittivity. Bader charges are from critic2, with the smooth valence density summed in the whole density's basins, so they can differ from all-electron ones. The warm-ups start from neutral atoms' density, which in a charged cell draws a harmless warning from VASP's mixer (BRMIX).", "definitions": "A positive shift is to a higher binding energy. It's that between two peaks of one sample, with one Fermi level, in the limit of few defects. A defect that moves the Fermi level also moves all the peaks together, which isn't counted. A charged defect's own potential is counted, with no screening by free carriers or by a nearby defect of the other sign. The initial-state part is from the Kohn–Sham core level in the ground state, and the screening part is the rest, which is negative where the electrons screen the hole better than at the reference. The final state is the one that an SCF with a closed shell reached, and there are no satellites, widths or intensities. Few atoms lie beside a dilute defect, so a shift doesn't show that its peak could be seen. A small v is a vacancy.", "lab_check": "This method missed its lab check, whose mark was a mean miss of 25%. On 36 shifts of a host's atom with one or two known bonds changed, r²SCAN's mean miss was 0.63 eV, or 56% of the measured shifts' mean size (59% in HSE06 and 52% in PBEsol). Of the 34 that were measured at 0.3 eV or more, it gave 33 the right sign and 1 almost no shift, but it gave the smaller shift of Si–H in silicon the wrong sign. All are lines of O, C, Si, Ge or As, so no metal's line was checked, and none was measured at a lone defect in a bulk crystal. They are of the same bond at a surface, at an interface or in a film, where its strain, screening and charge differ. Our shift was too large in 13 of the 14 where our defect was charged (mostly O–H), and too small in 15 of the 22 where it was neutral. On 6 shifts between two forms of a guest, mostly in heavily doped or implanted samples, r²SCAN's mean miss was 2.55 eV (89%), with every sign right. Most of that miss is from two shifts in SiO₂ between forms of opposite charge, which it made about 2.5 times too large.", "known_error": "In our tests in r²SCAN, a cell about twice as large moved 35 shifts at 16 charged defects by a mean 0.02 eV (1.5% of their mean size) and at most 0.08, and 12 shifts at 6 neutral ones by a mean 0.04 eV (6%) and at most 0.15, at a deep defect in silicon. A cutoff of 600 eV with harder PAW files for the light elements moved 20 shifts by a mean 0.01 eV (0.7%). Like atoms' core levels in the perfect cells differ by up to 0.04 eV, and mostly by under 0.01, so a shift of under 0.1 eV means little. Searching 47 defects again, with three times the random moves, found a state that was over 0.1 eV lower at 5 of their 154 stable charges (3%), all in oxides.", "notes": ["In the search for starts, another spin was too close to this closed shell to tell which is lower.", "In our tests on a few gas molecules, this PAW file for Hf, with its frozen core, made Hf 4f shifts from the HfO₂ molecule's line about 0.3 eV (19%) larger than all-electron ΔSCF's in PySCF."], "lines": [{"line": "Ti 2p", "atom": "Ti1", "which": "the defect's own Ti", "neighbours_in_r²SCAN": "6 O at 2.05 to 2.62 Å and 3 Hf at 2.49 to 2.84 Å", "Bader_charge_in_r²SCAN_e": 1.18, "against": "the line of Ti_Hf(0) in the same crystal", "note": "With the hole the lowest empty level lies only 0.05 eV in PBEsol above the highest filled one, at this k-point. So some charge may have fallen towards that hole, or another final state may lie close by, and this shift is less sure.", "shift_eV": {"r²SCAN": -5.66, "HSE06": -6.99, "PBEsol": -4.84}, "agreement_between_methods": "The three methods agree on the sign. They span 2.15 eV, or 37% of their mean size.", "parts_in_r²SCAN_eV": {"initial_state": -4.97, "screening": -0.69}, "alignment_and_images_included_in_r²SCAN_eV": 0.17, "reference_sites_in_r²SCAN": [{"neighbours": "7 O at 1.89 to 2.31 Å", "Bader_charge_e": 2.32}]}, {"line": "O 1s", "atom": "O3", "which": "the O whose bonds the defect changes most, or one of several such, which is on or near a site of its own, 2.1 Å from the nearest part of the defect", "neighbours_in_r²SCAN": "1 Ti at 2.06 Å and 3 Hf at 2.09 to 2.16 Å", "Bader_charge_in_r²SCAN_e": -1.33, "against": "the line of O on the same kind of site in the perfect crystal", "shift_eV": {"r²SCAN": 0.37, "HSE06": 0.35, "PBEsol": 0.44}, "shift_from_the_mean_line_of_all_its_sites_eV": {"r²SCAN": 0.13, "HSE06": 0.09, "PBEsol": 0.2}, "agreement_between_methods": "The three methods agree on the sign. They span 0.09 eV, or 23% of their mean size.", "parts_in_r²SCAN_eV": {"initial_state": 0.52, "screening": -0.15}, "alignment_and_images_included_in_r²SCAN_eV": 0.13, "reference_sites_in_r²SCAN": [{"share": 0.5, "neighbours": "4 Hf at 2.14 to 2.25 Å", "Bader_charge_e": -1.35, "shift_from_the_mean_eV": 0.24}, {"is_this_atom's": true, "share": 0.5, "neighbours": "3 Hf at 2.04 to 2.14 Å", "Bader_charge_e": -1.29, "shift_from_the_mean_eV": -0.24}]}, {"line": "Hf 4f", "atom": "Hf8", "which": "the Hf whose bonds the defect changes most, or one of several such, which is on or near a site of its own, 2.5 Å from the nearest part of the defect", "neighbours_in_r²SCAN": "7 O at 2.10 to 2.30 Å and 1 Ti at 2.51 Å", "Bader_charge_in_r²SCAN_e": 2.4, "against": "the line of Hf in the perfect crystal", "no_value": {"r²SCAN": "With the core hole, the far atoms feel about half of the usual charge or less, by a rough test of ours. So unless a filled defect level is only polarised, the valence band may have given the defect much of an electron, leaving a hole spread over the cell, whose energy this cell can't give."}}], "structure_in_r²SCAN": {"shape": "One Ti lies between the sites, with 6 O at 2.05 to 2.62 Å and 3 Hf at 2.49 to 2.84 Å.", "largest_force_eV_per_Å": 0.04, "triplet_above_the_closed_shell_at_this_structure_and_k_point_eV": 0.52, "nearest_and_most_shifted_atoms": {"columns": "atom, x, y and z (Å from the defect's middle), Bader charge (e), and initial-state shift (eV; Hf 4f, O 1s and Ti 2p) from its own site in the perfect crystal, or for one of the defect's own atoms from its reference", "rows": ["Ti1 0.000 0.000 0.000 +1.18 -4.97", "O2 0.163 0.959 -1.809 -1.34 +0.41", "O3 -0.454 1.774 0.950 -1.33 +0.52", "O4 0.037 -0.876 1.874 -1.35 +0.44", "O5 0.620 -1.792 -0.846 -1.34 +0.48", "O6 -2.119 -1.238 0.172 -1.39 +0.32", "Hf7 -1.777 0.261 1.731 +2.40 -0.63", "Hf8 1.908 -0.220 -1.620 +2.40 -0.66", "O9 2.299 1.252 -0.046 -1.38 +0.22", "Hf10 -1.217 2.373 -0.971 +2.46 -0.31", "Hf11 1.348 -2.378 1.108 +2.57 +0.00", "O12 -2.902 1.324 0.047 -1.37 -0.14", "O13 2.971 -1.277 0.119 -1.37 -0.05", "Hf14 -1.168 -2.839 -1.046 +2.62 -0.08", "O15 -1.750 -1.313 -2.431 -1.36 +0.03", "Hf16 1.319 2.859 1.164 +2.63 -0.03"]}, "references": {"Ti_Hf(0)": "One Ti lies on a 7-fold site of Hf, with 7 O at 1.89 to 2.31 Å."}, "primitive_cell_Å": ["5.1136 0.0000 -0.0068", "0.0000 5.1816 0.0000", "-0.8647 0.0000 5.2237"], "supercell_matrix": [[-1, 2, -1], [1, 2, 1], [2, -1, -1]], "nearest_image_Å": 12.4}, "run_times": ["r²SCAN relaxation in VASP, with core levels and a triplet's single point, 2 runs (144 to 145 atoms): 769 to 1,058 s each on 16 vCPUs (AMD EPYC).", "r²SCAN relaxation of the perfect cell in VASP, with core levels and Bader charges (144 atoms): 341 s on 16 vCPUs (AMD EPYC).", "r²SCAN single point in VASP, and its Bader charges in critic2, 3 runs (144 to 145 atoms): 274 to 400 s each on 16 vCPUs (AMD EPYC).", "r²SCAN single points without a core hole and with each, in VASP, from a semilocal warm-up, 4 runs (144 to 145 atoms): 468 to 1,270 s each on 16 vCPUs (AMD EPYC).", "HSE06 single point without a core hole, in VASP, from a semilocal warm-up, 3 runs (144 to 145 atoms): 1,096 to 2,131 s each on 16 vCPUs (Intel Xeon).", "HSE06 single point with a core hole, in VASP, from a semilocal warm-up, 5 runs (144 to 145 atoms): 1,254 to 13,012 s each on 16 vCPUs (AMD EPYC, Intel Xeon).", "PBEsol single points without a core hole and with each, in VASP, from a semilocal warm-up, 3 runs (144 to 145 atoms): 549 to 1,112 s each on 16 vCPUs (AMD EPYC).", "PBEsol single point without a core hole, in VASP, from a semilocal warm-up (144 atoms): 222 s on 16 vCPUs (AMD EPYC)."]}